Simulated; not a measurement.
{"formula": "CuSc2NpO8", "space_group": "C2/m", "property": "effective masses", "method": {"name": "r²SCAN without spin–orbit coupling or phonons, as the bare bands' conductivity masses, averaged over each edge's carriers at 300 K", "program": "The DFT code and BoltzTraP2 26.3.1", "known_error": "We have no test on f bands, whose masses depend strongly on the functional."}, "notes": ["A carrier's mass is the harmonic mean over directions.", "The distance to the next band is the least at one k-point, among the states within 0.1 eV of the edge.", "In reality an actinide's 5f bands are much changed by spin–orbit coupling and by correlation, which are left out, so the figures for any edge that is made of them are only a rough guide.", "Coordinates of k are in the reciprocal axes of the conventional cell.", "The remaining notes are on the crystal's structure and ground state.", "Where empty 5f levels set the gap, that in r²SCAN can be far narrower than a hybrid functional's, and we haven't tested it against measurement."], "caution": "Some of these results are doubtful; see the notes after them.", "structure": {"cell": {"a": 6.999, "b": 6.465, "c": 6.535, "beta": 97.35}, "sites": [["Cu", "2a", 0, 0, 0], ["Sc", "4i", 0.4658, 0, 0.227], ["Np", "2c", 0, 0, 0.5], ["O", "4g", 0, 0.2901, 0], ["O", "4h", 0, 0.3052, 0.5], ["O", "4i", 0.172, 0, 0.2355], ["O", "4i", 0.2142, 0, 0.6988]], "relaxed_in": "r²SCAN", "starting_structure": "a calculated one from the Alexandria database"}, "values": {"electron_mass_mₑ": 1.0, "electron_masses_by_direction_mₑ": {"along b": 0.48, "at 11° from the normal to the ab plane": 1.6, "at 11° from a": 4.1}, "electron_density_of_states_mass_mₑ": 1.4, "effective_density_of_conduction_states_at_300_K_per_cm3": 4.2e+19, "conduction_bottom_at": "zone-boundary point k = (1, 0, −0.5)", "distance_to_the_next_conduction_band_eV": 0.15, "hole_mass_mₑ": 2.9, "hole_masses_by_direction_mₑ": {"along b": 1.9, "at 9° from [101]": 2.7, "at 5° from [10−1]": 8.4}, "hole_density_of_states_mass_mₑ": 4.8, "effective_density_of_valence_states_at_300_K_per_cm3": 2.6e+20, "valence_top_at": "near k = (0.24, 0, −0.19)", "distance_to_the_next_valence_band_eV": 0.35}, "ground_state": {"method": "r²SCAN", "program": "dft", "energy_above_hull_meV_per_atom": 109, "magnetic_order": "none"}, "notes_on_the_results": {"notes": ["The gap of these bands, 0.59 eV, is well under HSE06's with spin–orbit coupling, 1.82, so their edges may be other states than the real ones, or have other shapes."]}, "run_times": {"this_property": ["r²SCAN single point with band energies, 5 runs (12 atoms, 192 k-points): from 8 s (bands at 320 k-points) to 26 s (bands at 261 k-points) on 16 vCPUs, summing to 77 s.", "r²SCAN single point with band energies (12 atoms, 192 k-points, bands at 1 k-point): 26 s on 4 vCPUs (Intel Xeon).", "BoltzTraP2, band interpolation and Boltzmann transport (12 atoms, 4 bands, 628 irreducible k-points): 12 s on 4 vCPUs (AMD EPYC).", "Together these used 23 vCPU-minutes."]}}